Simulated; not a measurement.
{"material": "monolayer BiOI on Cr(100)", "family": "contacts to monolayer semiconductors", "design": {"channel": "BiOI", "contact": "Cr", "face": "(100)"}, "system": "monolayer BiOI on Cr(100)", "channel": "BiOI", "contact": "Cr", "contact_structure": "bcc", "contact_face": "(100)", "method": "One unstrained sheet on a slab of the contact, relaxed in r²SCAN+rVV10 by our DFT code, with 0.1 eV of Gaussian smearing, from a structure that the learned potential PET-MAD had chosen and relaxed. The Fermi level and the electrostatic potential are from r²SCAN+rVV10 single points in our DFT code. The work of separation is from r²SCAN+rVV10 single points on the whole and its two parts, in our DFT code. The free sheet's HSE06 band edges, from our DFT code, with spin–orbit shifts from HSE06 runs with and without the coupling in our DFT code, are placed by the electrostatic potential at the sheet's innermost atoms. The values are the cells' weighted mean. The check against measurements used spin–orbit shifts from r²SCAN+rVV10 in VASP, and wasn't repeated with the shifts that are used here.", "check_against_measurements": {"summary": "Against published spectra of 18 monolayers on clean conductors (such as those of Bruix et al.), hole barriers were 0.20 eV off (root mean square, and 0.64 at worst), and the change from one channel to another 0.13 eV off, while three monolayer transistors' electron barriers (Xing et al. and Liu et al.) were 0.16 to 0.63 eV under the calculated ones. The change from one contact to another is much less sure: in those spectra it was 0.23 eV off, no better than predicting no change (0.20), and in devices, mostly of thicker flakes that were calculated as one sheet, it was 0.34 eV off against 0.42, a gain that rests on one laboratory's series, with only 5 of 14 large calculated changes measured at half their size or more. One more measured contact gave no result, as its relaxation didn't settle. A later comparison, with one spectrum each of MoSSe, WSSe, PtTe₂, phosphorene, arsenene and PbI₂ (such as that of Sakano et al.), was worse: their hole barriers were 0.38 eV off (0.73 for phosphorene), and a change of channel 0.41 eV, against 0.73 for predicting none. Beyond those, only the dichalcogenides of Mo and W, PtSe₂, InSe and GaSe were compared. The other properties, the metallic compounds and most of the other contacts weren't.", "properties": {"electron barrier": {"bar": "missed, with an error of 0.23 eV in a change of contact in spectra, against 0.20 for predicting no change, though it met the bar in devices and, over all the spectra, for a change of channel", "least_change_taken_as_resolved": "0.45 eV"}, "hole barrier": {"bar": "missed, with an error of 0.23 eV in a change of contact in spectra, against 0.20 for predicting no change, though it met the bar in devices and, over all the spectra, for a change of channel", "least_change_taken_as_resolved": "0.45 eV"}}, "failed": {"a barrier's change between two contacts, against spectra": "an error in a change of 0.23 eV, against a bar of 0.40 and 0.20 for predicting no change, though it beat that against devices"}}, "limits": "This is an ideal, clean and static contact to an undoped sheet, unlike a metal that is evaporated straight onto one. The free sheet's edges are moved rigidly, which leaves out the contact's screening of the gap and the mixing of their states. Barriers read from transistors can be far lower. Only pure Fe, Co and Ni have spin, and no charge density wave is looked for, though a contact's free top layer can relax into one. The sheet can shift one thin slab's work function by up to about 0.3 eV.", "caution": "Some of these results are doubtful; see the notes after them.", "definitions": "The electron barrier is the sheet's conduction edge less the Fermi level, and the hole barrier the Fermi level less its valence edge. The spacing is between the two facing planes of atoms. The work of separation parts the two without letting either relax.", "free_sheet": {"structure": "matlockite type", "lattice_A": [3.984, 3.984], "ionisation_energy_eV": 6.767, "electron_affinity_eV": 4.824}, "values": {"electron_barrier_eV": -0.789, "hole_barrier_eV": 2.733, "work_function_of_slab_underside_eV": 4.161, "vacuum_level_change_on_adding_sheet_eV": -0.025, "rigid_work_of_separation_J_per_m2": 1.567, "spacing_between_outer_planes_A": 1.928}, "cells": [{"contact_thickness": "6 planes", "contact_strains": [-0.0019, -0.0019], "area_A2": 15.88, "weight": 0.5, "values": {"electron_barrier_eV": -0.796, "hole_barrier_eV": 2.739, "work_function_of_slab_underside_eV": 4.149, "vacuum_level_change_on_adding_sheet_eV": -0.015, "rigid_work_of_separation_J_per_m2": 1.545, "spacing_between_outer_planes_A": 1.936}, "largest_force_eV_per_A": 0.036, "structure_from_learned_potential": {"cell_A": [[3.984, 0.0, 0.0], [0.0, 3.984, 0.0], [0.0, 0.0, 29.527]], "symbols": ["Bi", "I", "Bi", "O", "O", "I", "Cr", "Cr", "Cr", "Cr", "Cr", "Cr", "Cr", "Cr", "Cr", "Cr", "Cr", "Cr"], "positions_A": [[2.006, 3.941, 20.652], [4.003, 5.92, 22.527], [3.996, 5.93, 18.235], [2.006, 5.928, 19.383], [3.999, 3.935, 19.38], [1.996, 3.958, 15.91], [1.995, 1.977, 13.817], [0.003, -0.015, 13.816], [1.992, -0.002, 12.544], [-0.0, 1.989, 12.613], [1.992, 1.992, 11.051], [0.0, 0.0, 11.051], [1.992, 0.0, 9.733], [0.0, 1.992, 9.733], [1.992, 1.992, 8.164], [0.0, 0.0, 8.164], [1.992, 0.0, 7.0], [0.0, 1.992, 7.0]]}, "structure_after_dft": {"cell_A": [[3.984, 0.0, 0.0], [0.0, 3.984, 0.0], [0.0, 0.0, 29.527]], "symbols": ["Bi", "I", "Bi", "O", "O", "I", "Cr", "Cr", "Cr", "Cr", "Cr", "Cr", "Cr", "Cr", "Cr", "Cr", "Cr", "Cr"], "positions_A": [[1.998, 3.972, 20.521], [3.991, 5.963, 22.356], [3.99, 5.965, 18.094], [1.998, 5.964, 19.246], [3.99, 3.972, 19.247], [1.994, 3.98, 15.835], [1.994, 1.991, 13.899], [0.0, -0.001, 13.899], [1.992, -0.002, 12.614], [-0.0, 1.991, 12.624], [1.992, 1.992, 11.132], [0.0, 0.0, 11.132], [1.992, 0.0, 9.812], [0.0, 1.992, 9.812], [1.992, 1.992, 8.296], [0.0, 0.0, 8.296], [1.992, 0.0, 7.072], [0.0, 1.992, 7.072]]}}, {"contact_thickness": "7 planes", "contact_strains": [-0.0019, -0.0019], "area_A2": 15.88, "weight": 0.5, "values": {"electron_barrier_eV": -0.783, "hole_barrier_eV": 2.726, "work_function_of_slab_underside_eV": 4.173, "vacuum_level_change_on_adding_sheet_eV": -0.035, "rigid_work_of_separation_J_per_m2": 1.588, "spacing_between_outer_planes_A": 1.921}, "largest_force_eV_per_A": 0.007, "structure_from_learned_potential": {"cell_A": [[3.984, 0.0, 0.0], [0.0, 3.984, 0.0], [0.0, 0.0, 30.951]], "symbols": ["Bi", "I", "Bi", "O", "O", "I", "Cr", "Cr", "Cr", "Cr", "Cr", "Cr", "Cr", "Cr", "Cr", "Cr", "Cr", "Cr", "Cr", "Cr"], "positions_A": [[1.976, 3.974, 22.077], [3.972, 5.952, 23.951], [3.967, 5.962, 19.661], [1.976, 5.96, 20.808], [3.969, 3.968, 20.805], [1.974, 3.986, 17.331], [1.994, 1.999, 15.26], [-0.01, -0.003, 15.257], [1.992, -0.001, 13.955], [-0.002, 1.991, 14.035], [1.992, 1.992, 12.518], [0.0, 0.0, 12.518], [1.992, 0.0, 11.109], [0.0, 1.992, 11.109], [1.992, 1.992, 9.706], [0.0, 0.0, 9.706], [1.992, 0.0, 8.178], [0.0, 1.992, 8.178], [1.992, 1.992, 7.0], [0.0, 0.0, 7.0]]}, "structure_after_dft": {"cell_A": [[3.984, 0.0, 0.0], [0.0, 3.984, 0.0], [0.0, 0.0, 30.951]], "symbols": ["Bi", "I", "Bi", "O", "O", "I", "Cr", "Cr", "Cr", "Cr", "Cr", "Cr", "Cr", "Cr", "Cr", "Cr", "Cr", "Cr", "Cr", "Cr"], "positions_A": [[1.985, 3.985, 21.948], [3.977, 5.977, 23.778], [3.977, 5.978, 19.518], [1.985, 5.977, 20.671], [3.978, 3.985, 20.671], [1.988, 3.986, 17.254], [2.002, 1.995, 15.332], [-0.005, -0.008, 15.332], [1.992, 0.0, 13.989], [-0.001, 1.993, 14.02], [1.992, 1.992, 12.578], [0.0, 0.0, 12.578], [1.992, 0.0, 11.176], [0.0, 1.992, 11.176], [1.992, 1.992, 9.783], [0.0, 0.0, 9.783], [1.992, 0.0, 8.314], [0.0, 1.992, 8.314], [1.992, 1.992, 7.066], [0.0, 0.0, 7.066]]}}], "notes_on_the_results": {"notes": ["in the slab's own method the sheet's conduction edge lies at −0.63 eV from the Fermi level, so with 0.1 eV of smearing electrons enter that band and hold the Fermi level there; the electron barrier uses HSE06's edge with its spin–orbit shift, which lies at −0.16 eV from that one", "a negative electron barrier means that there is none, and its size is overstated, by up to 0.16 eV, since in the slab's own method, which has no spin–orbit coupling, that band begins to fill so much later", "the sheet is chemically bound, by over 1 J/m², so mixed states may lie in its gap, and the barriers only say where the free sheet's edges would lie"]}, "run_times": ["starting structure from the learned potential PET-MAD, 2 runs (18 to 20 atoms): 15 to 25 s each on 16 vCPUs (AMD EPYC).", "r²SCAN+rVV10 relaxation in our DFT code, 2 runs (18 to 20 atoms): 152 to 199 s each on 16 vCPUs (AMD EPYC, Intel Xeon).", "r²SCAN+rVV10 single point in our DFT code, 2 runs (18 to 20 atoms): 61 to 77 s each on 16 vCPUs (AMD EPYC).", "r²SCAN+rVV10 single points on the whole and its two parts in our DFT code, 2 runs (18 to 20 atoms): 60 to 63 s each on 16 vCPUs (AMD EPYC, Intel Xeon).", "HSE06 run on the free sheet of BiOI for its spin–orbit shifts, without the coupling, started from r²SCAN, in our DFT code (6 atoms): 30 s on 16 vCPUs (Intel Xeon).", "HSE06 run on the free sheet of BiOI for its spin–orbit shifts, with the coupling, started from r²SCAN, in our DFT code (6 atoms): 369 s on 16 vCPUs (Intel Xeon)."]}